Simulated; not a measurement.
{"formula": "BaY2Si2O7F2", "space_group": "P-1", "property": "phonon spectrum", "method": {"name": "harmonic phonons by finite displacements in r²SCAN", "program": "The DFT code for the forces and phonopy 4.13 for the interpolation, with our own scripts for the force constants and sums", "known_error": "In our tests of r²SCAN on insulators without moments, the highest optical frequency at Γ, without any longitudinal shift, was typically 1.3% from the measured one (91 crystals) and the entropy at 298 K 1.2% (62), with nine in ten within about 6 and 4%, but one soft polar mode was 30% too low."}, "notes": ["The force constants are from frozen waves at 12 distinct wavevectors, on a superlattice that is at least 13 Å across.", "The LO–TO splitting is from Born charges and ε∞ found by perturbation theory with r²SCAN.", "The optical frequencies at Γ are without the shift of the longitudinal modes.", "The sums over the modes are given whether or not the crystal survives to each temperature, and leave out anharmonicity and thermal expansion.", "An instability between the calculated wavevectors could be missed, as could a weak one to a uniform strain.", "The Debye temperature is that of a Debye spectrum with the same mean frequency, and can lie far from the usual one, which rests on the sound waves.", "The dispersion's lines are in the reciprocal axes of the conventional cell, and run from Γ up to the wave that doubles the primitive cell. A point with * is interpolated, which is least sure for the lowest branches, and can make a real mode imaginary. At ζ = 0 the longitudinal modes have their shift for that direction.", "Wavevectors q are in the reciprocal axes of the conventional cell.", "The remaining notes are on the crystal's structure and ground state.", "The gap in r²SCAN is typically 20 to 30% too narrow, by our tests."], "structure": {"cell": {"a": 5.168, "b": 6.842, "c": 11.744, "alpha": 92.96, "beta": 102.14, "gamma": 111.48}, "sites": [["Ba", "2i", 0.094, 0.3803, 0.2497], ["Y", "2i", 0.1729, 0.2017, 0.624], ["Y", "2i", 0.3166, 0.1948, 0.9559], ["Si", "2i", 0.2722, 0.9321, 0.218], ["Si", "2i", 0.372, 0.7516, 0.5656], ["O", "2i", 0.0215, 0.2737, 0.7909], ["O", "2i", 0.1272, 0.8534, 0.5558], ["O", "2i", 0.1722, 0.0587, 0.1168], ["O", "2i", 0.2942, 0.554, 0.6399], ["O", "2i", 0.3171, 0.0689, 0.3476], ["O", "2i", 0.4253, 0.7027, 0.4395], ["O", "2i", 0.448, 0.1183, 0.7846], ["F", "2i", 0.2862, 0.8261, 0.9457], ["F", "2i", 0.346, 0.4817, 0.0705]], "relaxed_in": "r²SCAN", "starting_structure": "a measured one from the Crystallography Open Database"}, "values": {"has_imaginary_modes": false, "highest_frequency_cm-1": 1079, "optical_frequencies_at_gamma_cm-1": [65, 85, 89, 93, 96, 106, 113, 122, 133, 136, 144, 158, 161, 168, 175, 176, 178, 183, 190, 191, 200, 211, 213, 213, 219, 220, 229, 232, 238, 249, 251, 257, 259, 274, 280, 284, 294, 294, 307, 317, 321, 336, 348, 358, 364, 365, 369, 377, 390, 403, 416, 421, 426, 450, 456, 457, 469, 493, 504, 508, 528, 544, 558, 573, 580, 678, 684, 836, 851, 874, 887, 901, 904, 922, 928, 935, 952, 974, 985, 998, 1041], "highest_longitudinal_frequency_at_gamma_cm-1": 1079, "frequencies_at_zone_boundary_cm-1": {"q = (0, 0, 1/2)": [46, 50, 56, 61, 78, 79, 87, 87, 107, 112, 123, 126, 131, 144, 154, 166, 170, 174, 178, 183, 189, 191, 194, 198, 204, 208, 216, 222, 222, 231, 235, 235, 248, 253, 261, 267, 277, 289, 292, 294, 299, 311, 319, 324, 341, 358, 360, 364, 366, 372, 374, 390, 406, 410, 422, 445, 453, 460, 462, 466, 503, 509, 517, 533, 558, 566, 576, 581, 681, 684, 844, 851, 877, 887, 903, 904, 927, 933, 947, 951, 974, 997, 1001, 1069], "q = (0, 1/2, 0)": [68, 69, 76, 84, 86, 94, 104, 105, 112, 114, 118, 131, 135, 139, 140, 150, 164, 166, 171, 175, 193, 194, 197, 200, 208, 212, 219, 222, 225, 236, 243, 248, 256, 257, 263, 266, 270, 279, 286, 287, 294, 307, 310, 343, 345, 351, 364, 371, 372, 372, 384, 385, 406, 414, 415, 420, 448, 451, 462, 468, 500, 505, 514, 527, 550, 561, 571, 582, 677, 690, 839, 845, 894, 898, 904, 909, 924, 940, 953, 956, 978, 990, 1008, 1037], "q = (0, 1/2, 1/2)": [69, 77, 81, 82, 84, 94, 101, 105, 110, 114, 115, 130, 133, 143, 155, 156, 157, 162, 171, 171, 183, 194, 199, 202, 208, 210, 211, 222, 229, 236, 243, 247, 249, 257, 266, 270, 270, 279, 283, 286, 298, 310, 319, 336, 349, 353, 359, 365, 375, 380, 382, 387, 404, 404, 418, 424, 445, 456, 464, 464, 496, 506, 508, 532, 551, 559, 577, 578, 678, 691, 841, 842, 895, 897, 901, 919, 927, 930, 952, 956, 980, 988, 1002, 1044], "q = (1/2, 1/2, 1/2)": [70, 75, 78, 89, 102, 104, 104, 116, 118, 120, 125, 134, 139, 142, 144, 149, 158, 162, 170, 173, 178, 178, 200, 212, 214, 217, 223, 232, 236, 238, 239, 243, 255, 255, 259, 263, 274, 282, 283, 289, 302, 311, 314, 323, 333, 335, 352, 364, 374, 374, 380, 383, 396, 411, 422, 430, 450, 453, 470, 473, 500, 503, 514, 517, 533, 557, 578, 580, 682, 684, 831, 837, 886, 901, 902, 914, 930, 932, 948, 954, 985, 996, 1028, 1040], "q = (1/2, 1/2, 0)": [75, 75, 78, 90, 99, 103, 107, 117, 118, 121, 125, 130, 134, 142, 145, 153, 159, 160, 170, 170, 175, 179, 202, 208, 212, 219, 220, 231, 240, 240, 246, 247, 252, 254, 258, 261, 281, 282, 285, 288, 294, 312, 317, 321, 330, 336, 354, 360, 372, 381, 382, 384, 393, 410, 416, 432, 451, 454, 471, 476, 499, 506, 512, 523, 525, 561, 573, 582, 680, 687, 831, 837, 886, 901, 902, 914, 931, 931, 942, 965, 988, 989, 1019, 1049], "q = (1/2, 0, 0)": [76, 79, 81, 85, 85, 98, 100, 111, 118, 120, 121, 124, 136, 142, 144, 148, 164, 166, 170, 181, 186, 190, 198, 200, 203, 208, 218, 220, 223, 237, 238, 243, 244, 247, 264, 274, 281, 284, 285, 293, 293, 308, 308, 323, 330, 341, 349, 365, 379, 382, 387, 389, 407, 412, 419, 424, 457, 457, 474, 484, 502, 504, 519, 523, 526, 545, 570, 578, 673, 693, 840, 848, 896, 898, 906, 909, 916, 923, 951, 952, 983, 1002, 1012, 1047], "q = (1/2, 0, 1/2)": [77, 79, 83, 84, 85, 100, 103, 107, 116, 120, 121, 129, 133, 138, 139, 149, 162, 172, 173, 179, 182, 192, 192, 198, 210, 212, 216, 219, 229, 237, 239, 239, 244, 247, 266, 273, 277, 280, 286, 291, 298, 308, 311, 322, 329, 342, 346, 368, 376, 384, 386, 388, 405, 416, 418, 428, 457, 459, 478, 482, 498, 505, 514, 522, 530, 542, 575, 576, 672, 694, 840, 848, 896, 897, 906, 909, 915, 922, 946, 957, 983, 990, 1029, 1041]}, "dispersion_cm-1": {"(ζ, 0, 0)": {"ζ = 0": [0, 0, 0, 65, 85, 91, 96, 97, 106, 115, 124, 133, 136, 145, 157, 161, 168, 175, 176, 178, 186, 190, 192, 200, 213, 213, 218, 219, 224, 229, 235, 238, 250, 251, 259, 261, 275, 284, 292, 294, 307, 310, 317, 329, 342, 348, 360, 365, 369, 373, 381, 390, 403, 418, 421, 444, 451, 456, 462, 469, 504, 505, 510, 528, 552, 559, 573, 582, 685, 690, 851, 851, 875, 887, 904, 906, 927, 935, 946, 952, 974, 998, 1012, 1052], "ζ = 1/4": [54, 62, 72, 76, 81, 92, 98, 101, 110, 117, 119, 122, 135, 141, 154, 158, 164, 171, 176, 182, 186, 190, 198, 201, 206, 209, 216, 220, 227, 229, 235, 237, 248, 252, 266, 269, 279, 281, 289, 293, 297, 312, 314, 322, 333, 342, 356, 362, 378, 379, 387, 394, 401, 410, 419, 434, 454, 463, 466, 476, 496, 507, 515, 526, 537, 550, 577, 579, 679, 692, 841, 851, 888, 894, 902, 905, 923, 932, 944, 954, 978, 999, 1014, 1049], "ζ = 1/2": [76, 79, 81, 85, 85, 98, 100, 111, 118, 120, 121, 124, 136, 142, 144, 148, 164, 166, 170, 181, 186, 190, 198, 200, 203, 208, 218, 220, 223, 237, 238, 243, 244, 247, 264, 274, 281, 284, 285, 293, 293, 308, 308, 323, 330, 341, 349, 365, 379, 382, 387, 389, 407, 412, 419, 424, 457, 457, 474, 484, 502, 504, 519, 523, 526, 545, 570, 578, 673, 693, 840, 848, 896, 898, 906, 909, 916, 923, 951, 952, 983, 1002, 1012, 1047]}, "(0, ζ, 0)": {"ζ = 0": [0, 0, 0, 65, 85, 93, 94, 96, 106, 113, 123, 136, 136, 145, 157, 161, 168, 175, 177, 178, 190, 190, 194, 200, 211, 213, 219, 220, 222, 229, 238, 249, 250, 251, 259, 261, 278, 284, 293, 294, 297, 307, 317, 322, 348, 348, 360, 365, 369, 371, 385, 390, 403, 421, 425, 433, 450, 456, 457, 469, 504, 507, 524, 528, 544, 559, 573, 582, 680, 685, 839, 851, 887, 893, 904, 911, 928, 935, 952, 959, 974, 998, 1002, 1041], "ζ = 1/4*": [40, 44, 73, 78, 85, 91, 93, 99, 106, 117, 122, 124, 133, 142, 152, 160, 162, 170, 179, 184, 187, 191, 198, 201, 207, 212, 215, 220, 228, 232, 236, 245, 254, 256, 260, 266, 275, 285, 288, 292, 295, 306, 314, 330, 344, 356, 361, 366, 371, 375, 383, 388, 403, 414, 422, 429, 448, 453, 457, 471, 502, 506, 517, 529, 547, 558, 572, 582, 680, 686, 838, 849, 891, 894, 903, 911, 927, 938, 951, 959, 976, 993, 1006, 1039], "ζ = 1/2": [68, 69, 76, 84, 86, 94, 104, 105, 112, 114, 118, 131, 135, 139, 140, 150, 164, 166, 171, 175, 193, 194, 197, 200, 208, 212, 219, 222, 225, 236, 243, 248, 256, 257, 263, 266, 270, 279, 286, 287, 294, 307, 310, 343, 345, 351, 364, 371, 372, 372, 384, 385, 406, 414, 415, 420, 448, 451, 462, 468, 500, 505, 514, 527, 550, 561, 571, 582, 677, 690, 839, 845, 894, 898, 904, 909, 924, 940, 953, 956, 978, 990, 1008, 1037]}, "(0, 0, ζ)": {"ζ = 0": [0, 0, 0, 65, 85, 89, 94, 96, 106, 117, 122, 134, 136, 145, 160, 161, 168, 175, 176, 178, 184, 190, 194, 200, 211, 213, 214, 219, 223, 229, 232, 238, 251, 254, 259, 272, 276, 284, 287, 294, 303, 307, 317, 331, 342, 348, 360, 365, 368, 369, 378, 390, 403, 416, 421, 444, 456, 457, 462, 469, 501, 504, 527, 528, 559, 567, 573, 582, 681, 685, 844, 851, 877, 887, 903, 904, 927, 935, 944, 952, 974, 998, 1000, 1069], "ζ = 1/4*": [24, 31, 46, 66, 74, 85, 89, 96, 106, 117, 122, 132, 135, 145, 152, 164, 171, 171, 178, 182, 185, 191, 195, 199, 206, 211, 214, 221, 223, 229, 233, 237, 250, 253, 263, 267, 276, 287, 288, 293, 302, 309, 317, 328, 341, 353, 361, 364, 367, 370, 376, 390, 404, 414, 421, 444, 454, 459, 462, 468, 502, 506, 521, 532, 558, 566, 574, 582, 681, 685, 844, 851, 877, 887, 903, 904, 927, 934, 945, 952, 974, 997, 1000, 1069], "ζ = 1/2": [46, 50, 56, 61, 78, 79, 87, 87, 107, 112, 123, 126, 131, 144, 154, 166, 170, 174, 178, 183, 189, 191, 194, 198, 204, 208, 216, 222, 222, 231, 235, 235, 248, 253, 261, 267, 277, 289, 292, 294, 299, 311, 319, 324, 341, 358, 360, 364, 366, 372, 374, 390, 406, 410, 422, 445, 453, 460, 462, 466, 503, 509, 517, 533, 558, 566, 576, 581, 681, 684, 844, 851, 877, 887, 903, 904, 927, 933, 947, 951, 974, 997, 1001, 1069]}}, "density_of_states": {"bin_width_cm-1": 100, "percent_of_modes": [8, 20, 21, 14, 10, 8, 2, 0, 4, 10, 2]}, "mean_frequency_cm-1": 400, "mean_frequency_by_element_cm-1": {"Ba": 105, "Y": 192, "Si": 590, "O": 486, "F": 261}, "debye_temperature_of_the_mean_frequency_K": 767, "widest_gap_cm-1": 135, "branch_groups": [{"branches": 60, "range_cm-1": [0, 484], "kinetic_energy_percent": {"O": 42, "F": 20, "Y": 20}}, {"branches": 8, "range_cm-1": [493, 588], "kinetic_energy_percent": {"O": 77, "Si": 20}}, {"branches": 2, "range_cm-1": [672, 696], "kinetic_energy_percent": {"O": 55, "Si": 44}}, {"branches": 2, "range_cm-1": [831, 860], "kinetic_energy_percent": {"O": 80, "Si": 20}}, {"branches": 12, "range_cm-1": [874, 1079], "kinetic_energy_percent": {"O": 66, "Si": 34}}], "zero_point_energy_meV_per_atom": 74.3, "vibrational_free_energy_meV_per_atom": {"50 K": 74, "100 K": 73, "200 K": 63, "298 K": 47, "600 K": -37, "1000 K": -203}, "vibrational_entropy_J_per_K_mol_atoms": {"50 K": 1.3, "100 K": 4.9, "200 K": 12.7, "298 K": 19.2, "600 K": 33.6, "1000 K": 45.6}, "isochoric_heat_capacity_J_per_K_mol_atoms": {"50 K": 2.9, "100 K": 7.9, "200 K": 14.6, "298 K": 18.2, "600 K": 22.5, "1000 K": 24.0}, "isochoric_specific_heat_at_298_K_J_per_g_K": 0.488, "mean_on_site_force_constant_N_per_m": {"Ba": 108, "Y": 239, "Si": 738, "O": 293, "F": 90}, "rms_displacement_along_one_axis_at_298_K_Å": {"Ba": 0.084, "Y": 0.068, "Si": 0.065, "O": 0.084, "F": 0.111}, "rms_displacement_along_one_axis_at_0_K_Å": {"Ba": 0.037, "Y": 0.035, "Si": 0.04, "O": 0.056, "F": 0.065}, "rms_displacement_by_axis_at_298_K_Å": {"Ba": {"a": 0.085, "b": 0.077, "c": 0.084}, "Y": {"a": 0.072, "b": 0.069, "c": 0.064}, "Si": {"a": 0.063, "b": 0.064, "c": 0.064}, "O": {"a": 0.083, "b": 0.086, "c": 0.08}, "F": {"a": 0.114, "b": 0.104, "c": 0.115}}}, "ground_state": {"method": "r²SCAN", "program": "dft", "energy_above_hull_meV_per_atom": 0, "magnetic_order": "none"}, "notes_on_the_results": {"notes": ["The zone's boundary is listed only where a wave doubles the cell. The softest mode there has 39% of its kinetic energy on Ba, 26% on Y, 22% on O and 12% on Si, and moves the atoms mostly along b."]}, "run_times": {"this_property": ["r²SCAN single point, 547 runs: from 8 s (28 atoms, 64 k-points) to 2.4 min (112 atoms, 16 k-points) on 16 vCPUs, summing to 4.7 h.", "r²SCAN DFPT permittivity and Born charges with their ground state (28 atoms, 30 k-points, further k-points of its own for the field's response): 30 s on 16 vCPUs (AMD EPYC).", "phonopy, phonon spectrum and thermal properties from given force constants (28 atoms): 12 s on 4 vCPUs (AMD EPYC).", "phonopy, phonon density of states from given force constants (28 atoms): 5 s on 4 vCPUs (AMD EPYC).", "phonopy, phonon dispersion from given force constants (28 atoms): 2 s on 4 vCPUs (AMD EPYC).", "Together these used 76 vCPU-hours."]}}